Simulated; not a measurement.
{"formula": "Ta2Cr4Al3C3", "space_group": "C2/c", "property": "plasma frequency and Fermi velocity", "method": {"name": "r²SCAN", "program": "The DFT code and BoltzTraP2 26.3.1", "known_error": "In our tests on 28 metals, its plasma frequencies missed the measured ones by 13% in the median and were mostly too high, most of all in the magnets Fe and FeSn, at 1.7 and 2.6 times the measured."}, "notes": ["BoltzTraP2 interpolated the bands from 523 irreducible k-points. The sums over the Fermi surface are at 300 K, without spin–orbit coupling. The plasma frequency is Drude's, unscreened. All electrons are taken to have one mean free path λ, which isn't calculated. Correlations that make electrons heavier are left out.", "These are the figures of the magnetic order that is given, and can change much with that order.", "The remaining notes are on the crystal's structure and ground state.", "r²SCAN puts the magnetic metals Cr, Fe and Co too low in energy beside many of their compounds, so one that has been made can seem unstable, most of all where that element is among its competing phases.", "r²SCAN can give a metal moments that are too large, or that the real one lacks, and can choose the wrong order."], "values": {"plasma_frequency_eV": 1.77, "rms_fermi_velocity_1e5_m_per_s": 2.32, "resistivity_times_mean_free_path_1e-16_ohm_m2": 39.7, "lowest_plasma_frequency_eV": 1.1, "highest_plasma_frequency_eV": 2.18, "resistivity_times_mean_free_path_along_best_axis_1e-16_ohm_m2": 27.7, "resistivity_times_mean_free_path_along_worst_axis_1e-16_ohm_m2": 90.1}, "structure": {"cell": {"a": 8.835, "b": 5.107, "c": 13.025, "beta": 103.2}, "sites": [["Ta", "8f", 0.046, 0.0832, 0.8893], ["Cr", "8f", 0.1088, 0.414, 0.0782], ["Cr", "8f", 0.2254, 0.417, 0.4218], ["Al", "4e", 0, 0.4455, 0.25], ["Al", "8f", 0.2349, 0.1507, 0.2498], ["C", "4c", 0.25, 0.25, 0], ["C", "8f", 0.0826, 0.2476, 0.5]], "relaxed_in": "r²SCAN", "starting_structure": "a calculated one from the Open Quantum Materials Database"}, "ground_state": {"method": "r²SCAN", "program": "dft", "energy_above_hull_meV_per_atom": 42, "magnetic_order": "antiferromagnetic"}, "notes_on_the_results": {"notes": ["The plasma frequency is 2.18 eV along a, 1.85 along b and 1.10 normal to the ab plane, with a root mean square of 1.77. On their own k-mesh, these sums have 0.27 states per eV and atom at the Fermi level.", "The resistivity times λ is 27.7 × 10⁻¹⁶ Ω m² at 2° from a, 35.3 along b and 90.1 at 2° from the normal to the ab plane, with a harmonic mean of 39.7."]}, "run_times": {"this_property": ["r²SCAN single point with band energies, 5 runs (24 atoms, 300 k-points, spin-polarised): from 84 s (bands at 86 k-points) to 3.7 min (bands at 523 k-points) on 16 vCPUs (AMD EPYC), summing to 14 min.", "BoltzTraP2, band interpolation and Boltzmann transport, 3 runs (24 atoms, 20 bands): from 5 s (213 irreducible k-points) to 7 s (523 irreducible k-points) on 4 vCPUs (AMD EPYC), summing to 18 s.", "Together these used 3.6 vCPU-hours."]}}